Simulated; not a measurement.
{"formula": "Na2InNpCl8", "space_group": "P-1", "property": "band gap", "method": {"name": "HSE06, without phonons or spin–orbit coupling", "program": "dft", "known_error": "We have no test on such magnets, and in our tests on four magnetic dioxides of actinides HSE06 missed the measured gap by 0.3 eV on average."}, "notes": ["Spin–orbit coupling, which is left out, splits a partly filled f shell, and may change this gap markedly.", "The remaining notes are on the crystal's structure and ground state.", "A partly filled 5f shell has several states in r²SCAN, and a calculation can end in one that is up to 0.1 eV per atom above the lowest, with another gap and another ranking of the magnetic orders.", "The ground state's moments on neptunium are the spins alone, without the orbital moments that spin–orbit coupling brings. The real moments on neptunium, and their order, may be quite different, or they may vanish.", "r²SCAN puts the filled 5f levels of neptunium too high and the empty ones too low, so the real gap may be much wider than r²SCAN's, as it was by 1.5 to 2 eV in our tests of three dioxides.", "r²SCAN+rVV10 can choose the wrong magnetic order, or give one to a crystal that really has none."], "caution": "The crystal's structure or ground state is in some doubt; see the notes after the results.", "values": {"band_gap_eV": 2.43, "gap_type": "direct", "valence_top_at": "Γ", "conduction_bottom_at": "Γ", "least_direct_gap_eV": 2.43, "band_gap_with_spin_orbit_eV": null}, "structure": {"cell": {"a": 6.155, "b": 6.362, "c": 8.138, "alpha": 90.54, "beta": 90.76, "gamma": 92.35}, "sites": [["Na", "2i", 0.4998, 0.4979, 0.7583], ["In", "1a", 0, 0, 0], ["Np", "1b", 0, 0, 0.5], ["Cl", "2i", 0.2273, 0.8429, 0.7682], ["Cl", "2i", 0.235, 0.8528, 0.234], ["Cl", "2i", 0.2384, 0.3199, 0.9976], ["Cl", "2i", 0.262, 0.347, 0.4952]], "relaxed_in": "r²SCAN+rVV10", "starting_structure": "a calculated one from the Alexandria database"}, "ground_state": {"method": "r²SCAN+rVV10", "program": "dft", "energy_above_hull_meV_per_atom": 62, "band_gap_eV": 1.17, "band_gap_with_spin_orbit_eV": 0.9, "magnetic_order": "ferromagnetic", "kind_of_order_is_decided_in_this_method": false}, "notes_on_the_results": {"notes": ["Both edges belong to the majority spin.", "HSE06 with spin–orbit coupling isn't set up here for magnets. The change that the coupling makes in r²SCAN+rVV10 would leave a gap of 2.16 eV, but what it does to this partly filled shell there needn't hold in HSE06.", "The remaining notes are on the crystal's structure and ground state.", "The magnetic order is undecided, since the lowest states are too close to rank with confidence.", "The gap depends on the order: in r²SCAN+rVV10 and on the same k-points, another state, with opposed spins and no net moment, has a gap that is 0.07 eV wider."]}, "run_times": {"this_property": ["HSE06 single point with band energies, 2 runs (12 atoms, 24 k-points, bands at 4 k-points, spin-polarised): 8.0 to 12 min each on 16 vCPUs (Intel Xeon).", "PBEsol+U single point, 2 runs (12 atoms, 8 k-points, spin-polarised): 12 to 80 s each on 4 vCPUs (Intel Xeon).", "PBEsol+U search for the lowest filling of the orbitals (12 atoms, 8 k-points, spin-polarised, light settings): 51 s on 4 vCPUs (Intel Xeon).", "Together these used 5.4 vCPU-hours."]}}